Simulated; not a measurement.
{"formula": "Ba3CaFe2O9", "space_group": "P6_3/mmc", "property": "Raman spectrum", "method": {"name": "harmonic modes at Γ, from force constants by displacements in r²SCAN+U, and Raman tensors by perturbation theory in PBEsol, with Placzek's formula for a powder's areas at 532 nm and 300 K, off resonance", "program": "The DFT code, with our own scripts for the modes, their symmetries and their areas", "known_error": "In our tests on 11 magnets with a gap, ten of them with a U, half of 62 measured Raman lines were met within 1.2%, and nine in ten within 3.8%."}, "notes": ["Strongest means of largest area. Widths aren't calculated, and a narrow line may stand taller.", "At third order the DFT code takes a magnet only in a GGA without a U, whose gap is usually far too narrow, and the response may then be several times too large. So the lines' areas, the permittivity and any longitudinal frequency are unsettled, and nothing that rests on them counts as a value.", "Only a few kinds of bond are examined in naming a mode's motion, so it may also stretch others.", "Scattering by magnons is left out.", "The remaining notes are on the crystal's structure and ground state.", "In our tests on oxides, the gap in r²SCAN with a U missed measured ones by 0.5 eV on average, and was about as often too wide as too narrow.", "r²SCAN+U can choose the wrong magnetic order, or give one to a crystal that really has none."], "caution": "Some of these results are doubtful; see the notes after them.", "structure": {"cell": {"a": 5.798, "c": 14.208}, "sites": [["Ba", "2b", 0, 0, 0.25], ["Ba", "4f", "1/3", "2/3", 0.092], ["Ca", "2a", 0, 0, 0], ["Fe", "4f", "1/3", "2/3", 0.6584], ["O", "6h", 0.5237, 0.0474, 0.25], ["O", "12k", 0.1821, 0.3642, 0.5918]], "relaxed_in": "r²SCAN+U (U = 2.5 eV on Fe)", "starting_structure": "a guess, made by putting other elements into another crystal's structure, and relaxing or resizing it with learned potentials"}, "values": {"lines_allowed_by_symmetry": 19, "strongest_line_cm-1": null, "strongest_line_percent_of_area": null, "strongest_line_efficiency_1e-9_per_cm_per_sr": null, "total_efficiency_1e-9_per_cm_per_sr": null, "lines": [{"frequency_cm-1": 69, "symmetry": "E2g", "area_percent_of_strongest": null, "kinetic_energy_and_motion": "Ba 80%"}, {"frequency_cm-1": 81, "symmetry": "A1g", "area_percent_of_strongest": null, "kinetic_energy_and_motion": "Ba 100%"}, {"frequency_cm-1": 85, "symmetry": "E1g", "area_percent_of_strongest": null, "kinetic_energy_and_motion": "Ba 52%, O 39%"}, {"frequency_cm-1": 110, "symmetry": "E2g", "area_percent_of_strongest": null, "kinetic_energy_and_motion": "Ba 99%"}, {"frequency_cm-1": 118, "symmetry": "E1g", "area_percent_of_strongest": null, "kinetic_energy_and_motion": "Ba 48%, O 46%"}, {"frequency_cm-1": 146, "symmetry": "E2g", "area_percent_of_strongest": null, "kinetic_energy_and_motion": "O 59%, Fe 22%, Ba 19%; shifts Fe₂O₉ groups"}, {"frequency_cm-1": 189, "symmetry": "E2g", "area_percent_of_strongest": null, "kinetic_energy_and_motion": "O 88%; bends Fe₂O₉ groups"}, {"frequency_cm-1": 297, "symmetry": "E1g", "area_percent_of_strongest": null, "kinetic_energy_and_motion": "Fe 55%, O 45%; bends Fe₂O₉ groups"}, {"frequency_cm-1": 318, "symmetry": "A1g", "area_percent_of_strongest": null, "kinetic_energy_and_motion": "O 62%, Fe 38%; bends Fe₂O₉ groups"}, {"frequency_cm-1": 344, "symmetry": "E1g", "area_percent_of_strongest": null, "kinetic_energy_and_motion": "O 88%; bends Fe₂O₉ groups"}, {"frequency_cm-1": 344, "symmetry": "E2g", "area_percent_of_strongest": null, "kinetic_energy_and_motion": "O 99%; bends Fe₂O₉ groups"}, {"frequency_cm-1": 428, "symmetry": "E1g", "area_percent_of_strongest": null, "kinetic_energy_and_motion": "O 94%; bends Fe₂O₉ groups"}, {"frequency_cm-1": 432, "symmetry": "E2g", "area_percent_of_strongest": null, "kinetic_energy_and_motion": "O 78%, Fe 22%; bends Fe₂O₉ groups"}, {"frequency_cm-1": 449, "symmetry": "A1g", "area_percent_of_strongest": null, "kinetic_energy_and_motion": "O 56%, Fe 43%; bends Fe₂O₉ groups"}, {"frequency_cm-1": 473, "symmetry": "E2g", "area_percent_of_strongest": null, "kinetic_energy_and_motion": "O 88%; stretches Fe–O"}, {"frequency_cm-1": 586, "symmetry": "E1g", "area_percent_of_strongest": null, "kinetic_energy_and_motion": "O 88%; stretches Fe–O antisymmetrically"}, {"frequency_cm-1": 586, "symmetry": "A1g", "area_percent_of_strongest": null, "kinetic_energy_and_motion": "O 93%; stretches Fe–O symmetrically"}, {"frequency_cm-1": 605, "symmetry": "E2g", "area_percent_of_strongest": null, "kinetic_energy_and_motion": "O 76%, Fe 24%; stretches Fe–O antisymmetrically"}, {"frequency_cm-1": 755, "symmetry": "A1g", "area_percent_of_strongest": null, "kinetic_energy_and_motion": "O 89%; stretches Fe–O symmetrically"}], "optical_modes_by_where_symmetry_allows_them": {"Raman": "5A1g + 6E1g + 8E2g", "infrared": "6A2u + 8E1u", "neither Raman nor infrared": "A1u + 2A2g + 6B1g + 2B1u + B2g + 6B2u + 7E2u"}, "mean_electronic_permittivity_in_PBEsol": null}, "ground_state": {"method": "r²SCAN+U", "program": "dft", "energy_above_hull_meV_per_atom": 0, "magnetic_order": "antiferromagnetic"}, "notes_on_the_results": {"notes": ["By the unsettled areas, the line of largest area, at 755 cm⁻¹ and of symmetry A1g, has an efficiency of 1862 × 10⁻⁹ per cm and steradian, and 34% of the area of all the lines. Together, they have 5451 × 10⁻⁹ per cm and steradian.", "In the vibration at 755 cm⁻¹, with the largest move of an atom taken as 0.1 Å, the first-order changes of length include −0.02 to +0.12 Å for Fe–O (1.79 to 1.94 Å long, and changing most at 1.79) and −0.10 Å for Ca–O (2.25 Å long).", "For the three strongest lines by the unsettled areas, the sites with at least 15% of the kinetic energy are: O2 (88%) in the A1g line at 755 cm⁻¹; O2 (88%) in the E1g line at 586 cm⁻¹; O2 (61%) and Fe (38%) in the A1g line at 318 cm⁻¹. An element's sites are numbered in the structure's order.", "With a least direct gap of only 1.12 eV in PBEsol, the Raman strengths are rough, and in our test a gap of 1.2 eV gave ZnO the wrong strongest line. They grow fast as a gap narrows, so any error in the gap shows in them, and a laser of 2.33 eV that is near the real gap, or above it, gives other strengths, by resonance.", "A separate calculation of its harmonic spectrum, by frozen waves, found no imaginary mode at its own wavevectors."]}, "run_times": {"this_property": ["r²SCAN+U finite-difference Γ-point phonons with their ground state (30 atoms, 50 k-points, spin-polarised): 10 min on 16 vCPUs (Intel Xeon).", "PBEsol single point, 2 runs (30 atoms, 32 k-points, spin-polarised): 31 to 39 s each on 4 vCPUs (Intel Xeon).", "PBEsol single point (30 atoms, 147 k-points, spin-polarised): 24 s on 16 vCPUs (Intel Xeon).", "PBEsol DFPT Raman tensors and χ⁽²⁾ with their ground state (30 atoms, 32 k-points, 256-point k-mesh for the field's response in a reduced basis, spin-polarised): 41 min on 32 vCPUs (AMD EPYC).", "PBEsol single point with band energies, 2 runs (30 atoms, 147 k-points, spin-polarised): 24 s (bands at 46 k-points) and 56 s (bands at 18 k-points) on 16 vCPUs.", "Together these used 25 vCPU-hours."]}}